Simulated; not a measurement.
{"formula": "NaMoO3(IO3)", "space_group": "P2_1", "property": "relaxed structure and formation energy", "method": {"name": "r²SCAN", "program": "dft", "known_error": "On oxides and halides in our tests, it missed measured formation enthalpies by 0.07 eV per atom and volumes by 1% on average. Its competing phases and elements may have used any of our builds. Put on one zero, their energies agreed within 0.13 meV per atom in nine of ten, but about one magnetic run in fifty ended in another state."}, "notes": ["A learned potential took the relaxation's first steps, and DFT finished it. No distortion of lower symmetry was looked for, except any that an order of spins or orbitals brings, so the crystal may be unstable against one.", "The values with spin–orbit coupling rest on a further run, with no atom moved. All the others leave it out.", "The hull is built from a list of measured and predicted phases of these elements, in the same method. Most of those were relaxed by a learned potential and then loosely by DFT, which in a few left the potential's cell as it was.", "In our tests the cohesive energies of 22 transition metals missed by 0.4 eV per atom on average, and a compound carries its elements' errors in proportion.", "A label such as O1 counts that element's sites, in the structure's order.", "The formation energy is relative to bcc Na, bcc Mo, solid I₂ and O₂ molecules.", "Our list of phases has no other structure of this formula, so none was compared.", "The gap in r²SCAN is typically 20 to 30% too narrow, by our tests."], "values": {"formation_energy_eV_per_atom": -1.445, "energy_above_hull_meV_per_atom": 9, "cohesive_energy_eV_per_atom": 4.22, "band_gap_eV": 2.72, "gap_is_direct": false, "least_direct_gap_eV": 2.84, "density_g_per_cm3": 4.22, "volume_Å3_per_atom": 14.93, "magnetic_order": "none", "formation_energy_with_spin_orbit_eV_per_atom": -1.437, "band_gap_with_spin_orbit_eV": 2.67, "least_direct_gap_with_spin_orbit_eV": 2.79, "dimensions_of_bonding": 3, "is_polar": true, "nearest_neighbours_Å": {"Mo–O": 1.71, "I–O": 1.78, "Na–O": 2.22}, "neighbours": {"Na": "6 O at 2.22 to 2.78 Å", "Mo": "6 O (3 at 1.71 to 1.79 and 3 at 2.17 Å) [MoO₆ octahedron, uneven bonds, angles 77 to 103°]", "I": "3 O (1 at 1.78, 1 at 1.80 and 1 at 1.84 Å) [IO₃ trigonal pyramid]", "O1 and O6": "2 Mo (1 at 1.76 to 1.79 and 1 at 2.17 Å) (157 to 167° apart)", "O2": "1 Mo at 1.71 Å and 1 Na at 2.23 Å", "O3 and O5": "1 I at 1.78 to 1.80 Å and 2 Na at 2.22 to 2.48 Å", "O4": "1 I at 1.84 Å, 1 Mo at 2.17 Å (I–O–Mo 123°) and 1 Na at 2.78 Å"}, "shortest_distances_of_other_pairs_Å": {"Na–Na": 3.37, "Mo–Mo": 3.88, "Na–Mo": 3.88}, "lowest_mixture_of_other_formulas": [{"formula": "Na2MoI4O14", "space_group": "C2/c", "share_of_atoms": 0.583, "formation_energy_eV_per_atom": -0.943, "structure_is_by_analogy": true}, {"formula": "Na2Mo2O7", "space_group": "Cmce", "share_of_atoms": 0.306, "formation_energy_eV_per_atom": -2.205, "structure_is_from": "the Materials Project"}, {"formula": "MoO3", "space_group": "P2_1/c", "share_of_atoms": 0.111, "formation_energy_eV_per_atom": -2.069, "structure_is_from": "the Materials Project"}], "energy_above_that_mixture_meV_per_atom": 9}, "structure": {"cell": {"a": 5.426, "b": 5.498, "c": 9.244, "beta": 102.87}, "sites": [["Na", "2a", -0.001, 0, 0.3949], ["Mo", "2a", 0.2412, 0.1465, 0.9732], ["I", "2a", 0.4378, 0.4104, 0.3286], ["O", "2a", 0.0014, 0.9321, 0.9752], ["O", "2a", 0.1645, 0.2548, 0.795], ["O", "2a", 0.2359, 0.8332, 0.6121], ["O", "2a", 0.3182, 0.1428, 0.2139], ["O", "2a", 0.3233, 0.3118, 0.4877], ["O", "2a", 0.4993, 0.4492, 0.0343]], "relaxed_in": "r²SCAN", "before_relaxation": {"source": "a calculated one from the Open Quantum Materials Database", "space_group": "P2_1", "cell": {"a": 5.411, "b": 5.411, "c": 8.982, "beta": 104.28}, "sites": [["Na", "2a", 0.0039, 0, 0.3947], ["Mo", "2a", 0.2425, 0.1183, 0.9738], ["I", "2a", 0.4369, 0.4003, 0.3281], ["O", "2a", 0.0181, 0.8778, 0.9696], ["O", "2a", 0.1464, 0.2405, 0.7901], ["O", "2a", 0.2282, 0.8326, 0.6166], ["O", "2a", 0.324, 0.108, 0.2202], ["O", "2a", 0.3389, 0.3015, 0.4993], ["O", "2a", 0.4819, 0.4358, 0.0437]]}}, "notes_on_the_results": {"notes": ["Through its 6 O, Na shares edges with 2 Na and 1 I, and corners with 2 Mo and 3 I. Through its 6 O, Mo shares corners with 2 Na, 4 Mo (Mo–O–Mo 157 to 167°) and 1 I. Through its 3 O, I shares an edge with 1 Na, and corners with 3 Na and 1 Mo.", "The MoO₃ in the mixture lies 28 meV per atom below a measured form, which is in space group Pnma (COD 9014987).", "No moments survive from a start with parallel spins.", "The band gap is indirect, from the zone-boundary point k = (0, 0, 0.5) to a point near k = (0.19, 0, −0.06). The least direct gap lies at a point near k = (0.12, 0, −0.32). Here k is in the reciprocal axes of the conventional cell."]}, "run_times": {"relaxation_and_ground_state": ["The learned potential PET-MAD, first guess at the structure, which DFT may not use (18 atoms): 17 s on 4 vCPUs (AMD EPYC).", "r²SCAN single point, 2 runs (18 atoms): 17 s (24 k-points) and 32 s (36 k-points, spin-polarised) on 4 vCPUs (Intel Xeon).", "r²SCAN single point (18 atoms, 140 k-points): 16 s on 16 vCPUs (Intel Xeon).", "r²SCAN relaxation (18 atoms, 36 k-points, 9 steps): 13 s on 16 vCPUs (Intel Xeon).", "r²SCAN single point with band energies, 2 runs (18 atoms, 36 k-points): 8 s (bands at 90 k-points) and 12 s (bands at 38 k-points) on 16 vCPUs.", "r²SCAN+SOC single point with band energies (18 atoms, 24 k-points, bands at 16 k-points): 26 s on 16 vCPUs (Intel Xeon).", "Together these used 24 vCPU-minutes."]}}